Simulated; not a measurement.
{"formula": "BiSbTe2", "space_group": "P3m1", "property": "Mössbauer parameters", "of": {"nucleus": "121Sb"}, "method": {"name": "r²SCAN+rVV10", "program": "dft", "known_error": "These runs use's own PAW data, which differ from the ground state's."}, "notes": ["The parameters are for atoms at rest. Velocities are for the γ ray of 37.13 keV. The coupling is eQVzz, for the ground level's tabulated quadrupole moment Q of −543 mb (Stone, IAEA, INDC(NDS)-0833, 2021). A site's number counts its element's sites in the structure's order.", "Spin–orbit coupling is left out, which can move the gradients at and beside Bi, Sb and Te. In our tests it moved some heavy elements' by next to nothing, and Bi's in Bi₂Se₃ by over half."], "caution": "Some of these results are doubtful; see the notes after them.", "values": {"sites": {"Sb1": {"isomer_shift_mm_per_s": -6.45, "quadrupole_coupling_mm_per_s": -0.46, "Vzz_1e21_V_per_m2": 1.05, "asymmetry": 0, "Vzz_axis": "along c"}, "Sb2": {"isomer_shift_mm_per_s": -6.36, "quadrupole_coupling_mm_per_s": -0.32, "Vzz_1e21_V_per_m2": 0.72, "asymmetry": 0, "Vzz_axis": "along c"}, "Sb3": {"isomer_shift_mm_per_s": -2.72, "quadrupole_coupling_mm_per_s": 2.94, "Vzz_1e21_V_per_m2": -6.7, "asymmetry": 0, "Vzz_axis": "along c"}}, "mean_isomer_shift_mm_per_s": -5.18}, "structure": {"cell": {"a": 4.308, "c": 25.653}, "sites": [["Bi", "1a", 0, 0, 0], ["Bi", "1a", 0, 0, 0.2541], ["Bi", "1b", "1/3", "2/3", 0.5958], ["Sb", "1a", 0, 0, 0.4152], ["Sb", "1a", 0, 0, 0.8389], ["Sb", "1c", "2/3", "1/3", 0.6594], ["Te", "1b", "1/3", "2/3", 0.0686], ["Te", "1b", "1/3", "2/3", 0.3376], ["Te", "1b", "1/3", "2/3", 0.7734], ["Te", "1c", "2/3", "1/3", 0.1858], ["Te", "1c", "2/3", "1/3", 0.4812], ["Te", "1c", "2/3", "1/3", 0.9179]], "relaxed_in": "r²SCAN+rVV10", "starting_structure": "a calculated one from the Materials Project"}, "ground_state": {"method": "r²SCAN+rVV10", "program": "dft", "energy_above_hull_meV_per_atom": 51, "magnetic_order": "none"}, "notes_on_the_results": {"notes": ["At Sb2, a coarser mesh of k-points changes the quadrupole coupling by 0.02 mm/s.", "By Löwdin's projections in the DFT code, Sb1's valence shell holds 1.94 s and 2.73 p electrons, of which the p orbital along the axis of Vzz holds 0.90 electrons, and the two across it 0.91 each on average; Sb2's valence shell holds 1.94 s and 2.74 p electrons, of which the p orbital along the axis of Vzz holds 0.91 electrons, and the two across it 0.92 each on average; Sb3's valence shell holds 1.83 s and 3.20 p electrons, of which the p orbital along the axis of Vzz holds 1.15 electrons, and the two across it 1.02 each on average. These counts move charge from anions to cations, so they compare only between sites with like neighbours, and to about 0.03 electron. In our tests an imbalance of under 0.2 electron followed the gradient poorly. In a few test crystals an s electron was worth about −19 mm/s of shift, and a p electron +1.", "The isomer shift is against InSb, from the density at the nucleus by a straight line that is fitted to the measured shifts of 16 sites. How well it ranks similar crystals hasn't been tested.", "The remaining notes are on the crystal's structure and ground state.", "The ground state's bands, in r²SCAN+rVV10, touch or overlap only slightly, and that functional can close a real gap.", "Spin–orbit coupling takes the ground state's density of states at the Fermi level from 0.01 to 0.05 per eV per atom."]}, "run_times": {"this_property": ["r²SCAN+rVV10 single point with electric field gradients (12 atoms, 450 k-points): 71 s on 4 vCPUs (Intel Xeon).", "r²SCAN+rVV10 single point with electric field gradients on a coarser k-mesh as a check (12 atoms, 288 k-points): 53 s on 4 vCPUs (Intel Xeon).", "r²SCAN+rVV10 single point (12 atoms, 144 k-points): 62 s on 4 vCPUs (AMD EPYC).", "Together these used 12 vCPU-minutes."]}}